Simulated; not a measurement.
{"formula": "ZnMn2O4", "space_group": "I4_1/amd", "property": "relaxed structure and ground state", "method": {"name": "AM05", "program": "VASP 6.6.1", "in_general": "The crystal is relaxed with density functional theory in VASP, a plane-wave PAW code, using AM05, a GGA functional, with spin. DFT starts from a learned potential's guess (PET-MAD or PET-OMat) where that lies near the starting structure, and from the starting structure too where the guess goes far. A few collinear magnetic orders are tried wherever a moment survives, and the relaxation keeps the starting symmetry unless such an order lowers it. All this is at 0 K, for perfectly ordered crystals, without zero-point energy, spin–orbit coupling, a Hubbard U or long-range dispersion forces. VASP gives the energies, forces and stresses, and our own optimiser moves the atoms and the cell, with the stress corrected for the finite cutoff."}, "structure": {"origin_choice": 2, "cell": {"a": 5.673, "c": 9.262}, "sites": [["Zn", "4a", 0, 0.75, 0.125], ["Mn", "8d", 0, 0, 0.5], ["O", "16h", 0, 0.025, 0.2541]], "relaxed_in": "AM05", "starting_structure": "a measured one from the Crystallography Open Database", "before_relaxation": {"space_group": "I4_1/amd", "origin_choice": 2, "cell": {"a": 5.722, "c": 9.236}, "sites": [["Zn", "4a", 0, 0.75, 0.125], ["Mn", "8d", 0, 0, 0.5], ["O", "16h", 0, 0.023, 0.261]]}}, "values": {"volume_Å3_per_atom": 10.64, "density_g_per_cm3": 5.33, "band_gap_eV": 0.75, "least_direct_gap_eV": 0.87, "magnetic_order": "antiferromagnetic", "net_spin_moment_μB_per_formula_unit": 0.0, "largest_atomic_spin_moment_μB": 3.04}, "measured": ["Measured at an unlisted temperature: a = 5.722 Å and c = 9.236 Å (Annales de Chimie, page 301, 1972; COD 9012842). The relaxed volume is 1.4% smaller. In the measured cell, the relaxed fractional coordinates put every atom within 0.07 Å of its measured place."], "notes_on_the_results": {"notes": ["Relaxed ZnMn₂O₄: space group I4_1/amd, 14 atoms in the primitive cell, 10.64 Å³ per atom, 5.33 g/cm³", "Neighbours: Zn has 4 O at 1.97 Å [ZnO₄ tetrahedron, angles 105 to 112°]. Mn has 6 O (4 at 1.91 and 2 at 2.28 Å) [MnO₆ octahedron, uneven bonds, angles 84 to 96°]. O has 3 Mn (2 at 1.91 and 1 at 2.28 Å) and 1 Zn at 1.97 Å. The shortest Mn–Mn distance is 2.84 Å, Zn–Mn 3.38 Å and Zn–Zn 3.66 Å.", "Elemental O couldn't be calculated in AM05, so there is no formation energy.", "Magnetism: antiferromagnetic, with no net moment. Spins are opposed in all of the Mn–Mn pairs at 2.84 Å and in half at 3.06 Å. The spins form alternating (110) layers, 2.0 Å apart. The moments within atomic spheres, whose radii are about 0.4 of each atom's shortest bond and so grow with it, are Mn ±3.04, O ±0.04 μB.", "This is the lowest state found from eight collinear starts. On the structure relaxed from parallel spins, rougher runs with fewer k-points give the states these energies in meV per Mn, by the share of Mn–Mn pairs that are opposed: this order (all at 2.84 Å, half at 3.08 Å and all at 5.47 Å), −124; all at 2.84 Å, half at 3.08 Å and none at 5.47 Å, −120; half at 2.84 Å, 3/4 at 3.08 Å and half at 5.47 Å, −94; half at 2.84 Å, half at 3.08 Å and half at 5.47 Å, −77; parallel, 0. With each relaxed and with the full k-points, this state lies 129 meV per Mn below parallel spins. The list leaves out further states, from −68 up.", "This order strains the crystal by up to 0.7%, which is averaged out in the structure above.", "Band gap (AM05): 0.75 eV, indirect, from the zone-boundary point k = (0.5, 0.5, 0) to a point near k = (0.5, 0.5, 0.49). The least direct gap is 0.87 eV, at a point near k = (0.5, 0.47, 0.33). Here k is in the reciprocal axes of the conventional cell."]}, "run_times": {"this_calculation": ["VASP, AM05 single point, 9 runs (14 atoms, spin-polarised): from 50 s (4×4×4 k-mesh, light settings) to 2.5 min (128 k-points) on 16 vCPUs, summing to 13 min.", "VASP, AM05 single point, 5 runs (28 atoms, spin-polarised): from 2.1 min to 3.4 min (both of those: 32 k-points, light settings) on 32 vCPUs, summing to 15 min.", "The learned potential PET-OMat, finite-difference Hessian to precondition DFT's relaxation, 3 runs: from 9 s (14 atoms) to 16 s (28 atoms) on 4 vCPUs (AMD EPYC), summing to 37 s.", "VASP, AM05 relaxation, 2 runs (14 atoms, spin-polarised): 6.3 min (75 k-points, 4 steps) and 9.3 min (128 k-points, 5 steps) on 16 vCPUs (AMD EPYC).", "VASP, AM05 relaxation (28 atoms, 36 k-points, spin-polarised, 4 steps): 7.8 min on 32 vCPUs (Intel Xeon).", "VASP, AM05 single point with band energies (14 atoms, 128 k-points, bands at 277 k-points, spin-polarised): 18 min on 16 vCPUs (Intel Xeon).", "Together these used 24 vCPU-hours."]}}